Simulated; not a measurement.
{"property": "hyperfine couplings of a paramagnetic defect, as ESR and ENDOR would see them", "host": "zinc-blende InP", "formula": "InP", "defect": "Cd on a site of In next to P on a site of In", "symbol": "Cd_In–P_In", "charge": 0, "spin_S": "1/2", "method": "Every coupling is calculated by DFT, and not measured, in the plane-wave PAW program VASP 6.6.1 (a patched build), with the tensors as in Szász, Hornos, Marsman and Gali (Phys. Rev. B 88, 075202). Each is under its method's name: the screened hybrid HSE06; DD-PBE0, an unscreened hybrid with a share of 1/ε∞ = 0.103 of exact exchange (with ε∞ from r²SCAN in our DFT code); the meta-GGA r²SCAN; or the GGA PBEsol. With less exact exchange a trapped carrier tends to spread further. The cell has 216 sites, on r²SCAN's lattice from our DFT code, with one mean-value k-point, a cutoff of 400 eV and the PAW files Cd_GW, In and P_GW. The starting structure and the spin came from an earlier search over sites, shapes and spins, in r²SCAN and HSE06 in our DFT code. HSE06 relaxed it at that spin, aiming at forces under 0.05 eV/Å. Each method was then made self-consistent at that one structure and spin, from HSE06's orbitals. To show the one k-point's error, which is probably smaller in the hybrids, PBEsol was also run on a 2×2×2 Monkhorst–Pack mesh. It leaves out the frozen core's polarisation at Cd, In and P. No quadrupole coupling is given for In, as the field gradient there depends too much on the PAW file or on spin–orbit coupling. The calculation is scalar-relativistic, with no spin–orbit coupling, and so has no g shift and no orbital term. It has no vibrations either. Nuclear spins, moments and abundances are from EasySpin's table, after Stone (IAEA INDC(NDS)-0658 and 0650).", "lab_check": "For nuclei other than transition-metal guests' own, the method passed its check against 73 measured couplings of 45 centres: HSE06's median error in a coupling's size was 7%, with 65 within 30%. DD-PBE0's was 7%, r²SCAN's 10% and PBEsol's 19%. HSE06's median error in 16 measured quadrupole couplings' sizes was 8%, and 58 of 71 centres had the point group of their source's model. Signs weren't checked, and many of the measured values were read from abstracts or from others' tables. Another 8 measured centres have no finished calculation.", "known_error": "In tests in HSE06 on a few centres, the largest coupling of the atom with the most spin changed by up to 7% in a cell twice as large (5 centres, in SiC, AlN, Si₃N₄ and HfO₂), by up to 3% with a higher cutoff and finer grids (9 centres), and by under 1% when relaxed further (10). In the first two of those tests, weaker couplings changed by up to 11% and 6%. All of those were at the Γ point. For five more centres in smaller cells of InGaZnO₄, In₂O₃ and ZnO, three of them at a mean-value point, the higher cutoff and finer grids changed none by over 4%. In narrower gaps the spin reaches further, and the errors are larger: for Se⁺ in Si, in PBEsol, 512 sites on a mesh changed the nearest Si's coupling by about 20%, and a weaker one by over a factor of two. Each PAW file was tested on a few small radicals or free ions, against all-electron X2C in PySCF in the same functional, with the coupling's operator by our own code. Each isotope below has VASP's error in a for the worst test with s-like spin, and for the worst with pure p or d spin, whose a comes from polarisation alone, where there was such a test. Those errors are percentages of the all-electron HSE06 value, and a positive one lies on the side away from zero. With p or d spin, much of r²SCAN's and PBEsol's difference from HSE06 in a is this error in the core's treatment, so b and the atoms' spins compare the functionals more fairly. The field gradients weren't tested in that way. Quadrupole couplings of B, Zn, Ga, Ge and In may be somewhat off. Searching 61 defects again, with three times the random moves, found a lower state at 7 of their 183 stable charges (4%).", "definitions": "Couplings are for H = S·A·I, with the state's whole spin S, and include the sign of the isotope's magnetic moment. The isotropic part a is the contact term. The axial part b is half of the dipolar principal value of largest size, so an axial tensor has a + 2b along its axis and a − b across it. At g = 2, 28.0 MHz splits a line by 1 mT. Vzz is the electric field gradient's principal value of largest size, and η is |Vxx − Vyy|/|Vzz|. In the methods other than HSE06, b and Vzz are from the principal values whose axes lie nearest to HSE06's. An atom's spin is the net spin, in electrons, of all the space that is nearer to it than to any other atom, so a vacancy's is shared among its neighbours. The parts by angular momentum are those within its PAW sphere, which misses much of a diffuse orbital and can take in some of a neighbour's. Places are in Å from the defect's middle. They and the axes are in the Cartesian frame of the primitive cell below. A small v is a vacancy.", "structure_in_HSE06": {"in_words": "One P lies on a 4-fold site of In, with 4 P at 2.23 to 2.65 Å. One Cd lies on a 4-fold site of In, with 4 P at 2.54 to 2.67 Å. Those two atoms are 4.13 Å apart.", "atoms_as_element_x_y_z_spin": ["P -0.06 -1.49 1.43 0.18", "Cd 0.06 1.49 -1.43 0.00", "P -1.32 -0.18 0.12 0.04", "P -1.36 -2.81 2.74 0.07", "P 1.26 -2.77 0.10 0.06", "P 1.48 0.07 -2.98 0.00", "P 1.50 3.02 0.01 0.00", "P -1.44 2.96 -2.91 0.00", "P 1.48 0.06 2.91 0.37"]}, "spin_on_all_atoms_by_element": {"HSE06": {"Cd": 0.0, "In": 0.14, "P": 0.86}, "DD-PBE0": {"Cd": 0.0, "In": 0.15, "P": 0.84}, "r²SCAN": {"Cd": 0.0, "In": 0.13, "P": 0.87}, "PBEsol": {"Cd": 0.0, "In": 0.18, "P": 0.82}, "PBEsol on the mesh": {"Cd": 0.0, "In": 0.17, "P": 0.83}}, "isotopes": {"³¹P": {"I": "1/2", "γ/2π_MHz/T": 17.251, "natural_abundance_percent": 100.0, "tests_on_radicals": {"with s-like spin": {"all_electron_a_in_HSE06_MHz": 1159, "VASP's_error_percent": {"HSE06": 2, "r²SCAN": -4, "PBEsol": 3}}, "with pure p spin": {"all_electron_a_in_HSE06_MHz": 131, "VASP's_error_percent": {"HSE06": 14, "r²SCAN": -21, "PBEsol": 31}}, "VASP's_error_in_b_in_HSE06_percent": -1}}, "¹¹¹Cd": {"I": "1/2", "γ/2π_MHz/T": -9.069, "natural_abundance_percent": 12.8, "tests_on_radicals": {"with s-like spin": {"all_electron_a_in_HSE06_MHz": -3658, "VASP's_error_percent": {"HSE06": -2, "r²SCAN": -4, "PBEsol": 2}}, "VASP's_error_in_b_in_HSE06_percent": 3}}, "¹¹⁵In": {"I": "9/2", "γ/2π_MHz/T": 9.386, "Q_barn": 0.77, "natural_abundance_percent": 95.71, "tests_on_radicals": {"with s-like spin": {"all_electron_a_in_HSE06_MHz": 3007, "VASP's_error_percent": {"HSE06": -1, "r²SCAN": 1, "PBEsol": 4}}, "with pure p spin": {"all_electron_a_in_HSE06_MHz": -489, "VASP's_error_percent": {"HSE06": 8, "r²SCAN": 53, "PBEsol": 2}}, "VASP's_error_in_b_in_HSE06_percent": 2}}}, "about_the_shells": "No symmetry was imposed on the runs. The approximate point group has those of the crystal's operations that keep the nearby atoms within 0.07 Å (0.2 Å in a flexible network, if its bonds match), and the main spins and their couplings within 15%, in HSE06 or on a mesh if one was run. Spins and tensors are averaged over it, since the supercell and its k-point often have less symmetry than the defect. Where they split like nuclei by more than that, the group found is too low. A shell is the nuclei of one element that lie about as far from the defect's middle and whose principal values match within about 5% of the largest, by symmetry or by chance. Its values are their mean, and its place, neighbours and axis are those of one of them. Only the defect's own atoms, those with the most spin and the most strongly coupled are given, and none that lies nearly as close to the defect's image in the next cell. The values are for one frozen structure, whose spin can be gathered on fewer atoms than ESR finds. A real centre that hops or tunnels between like distortions shows their average, and one on another of the host's sites may differ.", "approximate_point_group": "C1", "shells": [{"nucleus": "³¹P", "count": 1, "role": "the defect's own", "place_Å": "-0.06 -1.49 1.43", "from_the_nearest_atom_with_the_most_spin_Å": 2.65, "neighbours": "3 P at 2.23 to 2.27 Å", "spin_on_each_atom": {"HSE06": 0.176, "DD-PBE0": 0.168, "r²SCAN": 0.179, "PBEsol": 0.16, "PBEsol on the mesh": 0.16}, "spin_in_its_sphere_in_HSE06": {"s": 0.094, "p": 0.058, "d": 0.001}, "isotropic_a_MHz": {"HSE06": 2094, "DD-PBE0": 2042, "r²SCAN": 2140, "PBEsol": 1940, "PBEsol on the mesh": 1987}, "axial_b_MHz": {"HSE06": 40.0, "DD-PBE0": 35.1, "r²SCAN": 36.6, "PBEsol": 30.0, "PBEsol on the mesh": 29.1}, "principal_values_in_HSE06_MHz": [2174, 2056, 2052], "axis_of_b_in_HSE06": "0.63 0.40 0.67"}, {"nucleus": "¹¹¹Cd", "count": 1, "role": "the defect's own", "place_Å": "0.06 1.49 -1.43", "from_the_nearest_atom_with_the_most_spin_Å": 4.78, "neighbours": "4 P at 2.54 to 2.67 Å", "spin_on_each_atom": {"HSE06": 0.0, "DD-PBE0": 0.0, "r²SCAN": 0.0, "PBEsol": 0.001, "PBEsol on the mesh": 0.001}, "spin_in_its_sphere_in_HSE06": {"p": -0.001, "d": 0.001}, "isotropic_a_MHz": {"HSE06": 8.46, "DD-PBE0": 8.34, "r²SCAN": 9.36, "PBEsol": 7.7, "PBEsol on the mesh": 7.01}, "axial_b_MHz": {"HSE06": 0.45, "DD-PBE0": 0.46, "r²SCAN": 0.55, "PBEsol": 0.48, "PBEsol on the mesh": 0.43}, "principal_values_in_HSE06_MHz": [9.36, 8.36, 7.64], "axis_of_b_in_HSE06": "0.72 0.25 -0.64"}, {"nucleus": "³¹P", "count": 1, "role": "the one with the most spin in HSE06", "place_Å": "1.48 0.06 2.91", "neighbours": "3 In at 2.56 to 2.57 Å and 1 P at 2.65 Å", "spin_on_each_atom": {"HSE06": 0.374, "DD-PBE0": 0.34, "r²SCAN": 0.359, "PBEsol": 0.291, "PBEsol on the mesh": 0.297}, "spin_in_its_sphere_in_HSE06": {"s": 0.04, "p": 0.179, "d": 0.002}, "isotropic_a_MHz": {"HSE06": 806, "DD-PBE0": 705, "r²SCAN": 788, "PBEsol": 627, "PBEsol on the mesh": 621}, "axial_b_MHz": {"HSE06": 111, "DD-PBE0": 102, "r²SCAN": 103, "PBEsol": 85.8, "PBEsol on the mesh": 88.2}, "principal_values_in_HSE06_MHz": [1028, 695, 694], "axis_of_b_in_HSE06": "0.59 0.58 0.57"}, {"nucleus": "¹¹⁵In", "count": 1, "place_Å": "-2.95 -4.38 1.40", "from_the_nearest_atom_with_the_most_spin_Å": 6.46, "neighbours": "4 P at 2.54 to 2.61 Å", "spin_on_each_atom": {"HSE06": 0.019, "DD-PBE0": 0.019, "r²SCAN": 0.018, "PBEsol": 0.02, "PBEsol on the mesh": 0.018}, "spin_in_its_sphere_in_HSE06": {"s": 0.005, "p": 0.009, "d": 0.003}, "isotropic_a_MHz": {"HSE06": 135, "DD-PBE0": 141, "r²SCAN": 142, "PBEsol": 147, "PBEsol on the mesh": 117}, "axial_b_MHz": {"HSE06": 6.61, "DD-PBE0": 6.49, "r²SCAN": 6.5, "PBEsol": 6.24, "PBEsol on the mesh": 5.58}, "principal_values_in_HSE06_MHz": [148, 129, 127], "axis_of_b_in_HSE06": "0.40 0.39 0.83"}, {"nucleus": "¹¹⁵In", "count": 1, "place_Å": "-0.05 -4.37 -1.50", "from_the_nearest_atom_with_the_most_spin_Å": 6.43, "neighbours": "4 P at 2.54 to 2.61 Å", "spin_on_each_atom": {"HSE06": 0.017, "DD-PBE0": 0.018, "r²SCAN": 0.017, "PBEsol": 0.019, "PBEsol on the mesh": 0.017}, "spin_in_its_sphere_in_HSE06": {"s": 0.005, "p": 0.008, "d": 0.003}, "isotropic_a_MHz": {"HSE06": 125, "DD-PBE0": 132, "r²SCAN": 133, "PBEsol": 140, "PBEsol on the mesh": 111}, "axial_b_MHz": {"HSE06": 6.01, "DD-PBE0": 6.02, "r²SCAN": 6.02, "PBEsol": 5.93, "PBEsol on the mesh": 5.29}, "principal_values_in_HSE06_MHz": [137, 120, 117], "axis_of_b_in_HSE06": "0.83 0.39 0.40"}, {"nucleus": "³¹P", "count": 1, "place_Å": "-1.36 -2.81 2.74", "from_the_nearest_atom_with_the_most_spin_Å": 4.04, "neighbours": "1 P at 2.27 Å and 3 In at 2.61 to 2.65 Å", "spin_on_each_atom": {"HSE06": 0.07, "DD-PBE0": 0.073, "r²SCAN": 0.074, "PBEsol": 0.073, "PBEsol on the mesh": 0.072}, "spin_in_its_sphere_in_HSE06": {"s": 0.005, "p": 0.026, "d": 0.003}, "isotropic_a_MHz": {"HSE06": 95.5, "DD-PBE0": 107, "r²SCAN": 115, "PBEsol": 122, "PBEsol on the mesh": 105}, "axial_b_MHz": {"HSE06": 18.8, "DD-PBE0": 19.4, "r²SCAN": 19.1, "PBEsol": 18.7, "PBEsol on the mesh": 19.0}, "principal_values_in_HSE06_MHz": [133, 78.6, 74.8], "axis_of_b_in_HSE06": "0.62 0.62 -0.48"}, {"nucleus": "³¹P", "count": 1, "place_Å": "1.26 -2.77 0.10", "from_the_nearest_atom_with_the_most_spin_Å": 4.0, "neighbours": "1 P at 2.27 Å and 3 In at 2.61 to 2.68 Å", "spin_on_each_atom": {"HSE06": 0.061, "DD-PBE0": 0.065, "r²SCAN": 0.066, "PBEsol": 0.067, "PBEsol on the mesh": 0.067}, "spin_in_its_sphere_in_HSE06": {"s": 0.004, "p": 0.022, "d": 0.002}, "isotropic_a_MHz": {"HSE06": 78.5, "DD-PBE0": 92.9, "r²SCAN": 97.8, "PBEsol": 111, "PBEsol on the mesh": 96.1}, "axial_b_MHz": {"HSE06": 16.2, "DD-PBE0": 17.1, "r²SCAN": 16.5, "PBEsol": 16.8, "PBEsol on the mesh": 17.1}, "principal_values_in_HSE06_MHz": [111, 64.0, 60.5], "axis_of_b_in_HSE06": "-0.48 0.61 0.63"}, {"nucleus": "¹¹⁵In", "count": 1, "place_Å": "-2.92 -1.47 -1.47", "from_the_nearest_atom_with_the_most_spin_Å": 6.39, "neighbours": "4 P at 2.55 to 2.60 Å", "spin_on_each_atom": {"HSE06": 0.012, "DD-PBE0": 0.012, "r²SCAN": 0.011, "PBEsol": 0.012, "PBEsol on the mesh": 0.015}, "spin_in_its_sphere_in_HSE06": {"s": 0.004, "p": 0.006, "d": 0.003}, "isotropic_a_MHz": {"PBEsol": 80.2, "PBEsol on the mesh": 121}, "axial_b_MHz": {"HSE06": 4.65, "DD-PBE0": 4.44, "r²SCAN": 4.43, "PBEsol": 4.03, "PBEsol on the mesh": 5.0}, "principal_values_in_HSE06_MHz": [101, 87.8, 85.8], "axis_of_b_in_HSE06": "0.44 0.78 0.45"}], "agreement_between_methods": {"about": "Each is against HSE06. The overlap is 1 − Σ|s − s′|/Σ(|s| + |s′|) over all atoms, and is 1 where their spins are the same. The counts and the mean are over the shells above that have a principal value of 5 MHz or more in HSE06, and the mean is of the changes' sizes, in the principal value whose axis lies nearest to that of HSE06's largest.", "DD-PBE0": {"overlap_of_the_atoms'_spins": 0.96, "shells_with_the_same_sign_of_a": "8 of 8", "same_strongest_shell": true, "mean_change_in_the_largest_principal_value_percent": 6}, "r²SCAN": {"overlap_of_the_atoms'_spins": 0.97, "shells_with_the_same_sign_of_a": "8 of 8", "same_strongest_shell": true, "mean_change_in_the_largest_principal_value_percent": 8}, "PBEsol": {"overlap_of_the_atoms'_spins": 0.9, "shells_with_the_same_sign_of_a": "8 of 8", "same_strongest_shell": true, "mean_change_in_the_largest_principal_value_percent": 15}}, "host_crystal": {"space_group": "F-43m", "primitive_cell_Å": ["2.9534 -2.9534 0.0000", "-2.9534 0.0000 -2.9533", "2.9534 2.9534 0.0000"], "supercell_matrix": [[-3, -6, -3], [-3, 0, 3], [-3, 0, -3]], "nearest_image_Å": 17.7}, "run_times": ["a rough start in PBEsol or PBEsol+U, an HSE06 relaxation, and the couplings in HSE06 and then in the three other methods, and in PBEsol on a mesh, in VASP (216 atoms): 17,308 s on 32 vCPUs (Intel Xeon)."]}